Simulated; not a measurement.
{"formula": "In2Se2S", "space_group": "I4_1md", "property": "surface energy and band edges", "of": {"face": "(1 0 1)", "terminations": ["S, with Se at 0.49 Å beneath it as cut", "In, with 3 Se at 1.69 Å beneath it as cut"]}, "method": {"name": "r²SCAN+rVV10 on a slab", "program": "dft"}, "notes": ["The cut breaks 1.9 In–S (2.41 Å) and 1.9 In–Se (2.60 Å) bonds per nm², for the two new faces together.", "The slab's two sides differ, so its energy and stress are their means, and any pair of numbers is in the order of the terminations.", "The slab is bare and stoichiometric. A learned potential (PET-OMat) chose its cut.", "The remaining notes are on the crystal's structure and ground state.", "The gap in r²SCAN+rVV10 is typically 20 to 30% too narrow, by our tests."], "caution": "Some of these results are doubtful; see the notes after them.", "values": {"mean_surface_energy_J_per_m2": null, "ionisation_energy_eV": null, "electron_affinity_eV": null}, "structure": {"cell": {"a": 7.421, "c": 11.952}, "sites": [["In", "8b", 0, 0.2388, 0], ["Se", "8b", 0, 0.24, 0.2171], ["S", "4a", 0, 0, 0.6297]], "relaxed_in": "r²SCAN+rVV10", "starting_structure": "a calculated one from the Alexandria database", "slab": {"atoms": 30, "thickness_A": 18.9, "surface_cell": {"a": 7.42, "b": 7.95, "gamma": 117.8}}}, "ground_state": {"method": "r²SCAN+rVV10", "program": "dft", "energy_above_hull_meV_per_atom": 86, "magnetic_order": "none"}, "notes_on_the_results": {"notes": ["As cut, the slab has an electric field inside, from a polar cut or from charge that passes between its sides, and it wasn't relaxed. Another termination of this face needn't have one. Such a field tilts a slab's levels, and makes its energy depend on its thickness. So its figures are unreliable, and none is given as a value."], "on_the_method": {"known_error": "None applies, since it gives no value."}}, "run_times": {"this_property": ["The learned potential PET-OMat, first guess at the structure, which DFT may not use (10 atoms): 9 s on 4 vCPUs (AMD EPYC).", "The learned potential PET-OMat, screening and relaxations of candidate slabs, 3 runs (at most 128 atoms): from 68 s (1 face) to 6.0 min (12 faces) on 16 vCPUs, summing to 9.0 min.", "r²SCAN+rVV10 relaxation in a fixed cell, 7 runs (cell with vacuum): from 56 s (30 atoms, 6 k-points, 8 steps) to 6.2 min (60 atoms, 15 k-points, 6 steps) on 16 vCPUs (AMD EPYC), summing to 23 min.", "r²SCAN+rVV10 single point, 18 runs: from 24 s (30 atoms, 9 k-points, cell with vacuum) to 8.8 min (60 atoms, 35 k-points, cell with vacuum) on 16 vCPUs (AMD EPYC), summing to 42 min.", "r²SCAN+rVV10 single point, 5 runs: from 15 s (10 atoms, 45 k-points) to 38 s (20 atoms, 24 k-points) on 4 vCPUs (AMD EPYC), summing to 1.9 min.", "r²SCAN+rVV10 single point with band energies, 2 runs (bands at 17 k-points, cell with vacuum): 4.7 min (50 atoms, 42 k-points) and 6.8 min (60 atoms, 35 k-points) on 16 vCPUs (AMD EPYC).", "r²SCAN+rVV10 single point with band energies (10 atoms, 3×3×3 k-mesh, bands at 1 k-point): 12 s on 4 vCPUs (AMD EPYC).", "HSE06 single point with band energies (10 atoms, 3×3×3 k-mesh, bands at 2 k-points): 30 s on 16 vCPUs (AMD EPYC).", "HSE06 single point (40 atoms, 6 k-points, cell with vacuum): 55 min on 16 vCPUs (AMD EPYC).", "Together these used 38 vCPU-hours.", "These runs were for 5 cuts of its faces together."]}}